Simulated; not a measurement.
{"formula": "TiNb5Mo6", "space_group": "Immm", "property": "relaxed structure and formation energy", "method": {"name": "r²SCAN", "program": "dft", "known_error": "On alloys and other crystals with few anions or none in our tests, it missed measured formation enthalpies by 0.05 eV per atom and volumes by 1.5% on average. Its competing phases and elements may have used any of our builds. Put on one zero, their energies agreed within 0.13 meV per atom in nine of ten, but about one magnetic run in fifty ended in another state."}, "notes": ["A learned potential took the relaxation's first steps, and DFT finished it. No distortion of lower symmetry was looked for, except any that an order of spins or orbitals brings, so the crystal may be unstable against one.", "The hull is built from a list of measured and predicted phases of these elements, in the same method. Most of those were relaxed by a learned potential and then loosely by DFT, which in a few left the potential's cell as it was.", "In our tests the cohesive energies of 22 transition metals missed by 0.4 eV per atom on average, and a compound carries its elements' errors in proportion.", "The states at the Fermi level are averaged over about 0.1 eV.", "A label such as Nb1 counts that element's sites, in the structure's order.", "The formation energy is relative to ω-Ti (lower in r²SCAN than its usual form), bcc Nb and bcc Mo.", "Our list of phases has no other structure of this formula, so none was compared."], "values": {"formation_energy_eV_per_atom": -0.113, "energy_above_hull_meV_per_atom": 17, "cohesive_energy_eV_per_atom": 6.0, "band_gap_eV": 0.0, "states_at_fermi_level_per_eV_per_atom": 0.75, "unenhanced_sommerfeld_coefficient_mJ_per_K2_per_mol_of_atoms": 1.77, "density_g_per_cm3": 9.12, "volume_Å3_per_atom": 16.51, "magnetic_order": "none", "dimensions_of_bonding": 3, "is_polar": false, "nearest_neighbours_Å": {"Nb–Mo": 2.76, "Ti–Mo": 2.78}, "neighbours": {"Ti": "8 Mo at 2.78 Å and 6 Nb (4 at 3.19 and 2 at 3.21 Å)", "Nb1": "8 Mo at 2.78 Å, 4 Nb at 3.21 Å and 2 Ti at 3.21 Å", "Nb2": "8 Mo at 2.78 Å and 6 Nb (4 at 3.21 and 2 at 3.23 Å)", "Nb3": "8 Mo (2 at 2.76, 4 at 2.78 and 2 at 2.80 Å), 2 Ti at 3.19 Å and 4 Nb (2 at 3.21 and 2 at 3.23 Å)", "Mo1": "6 Nb (2 at 2.76 and 4 at 2.78 Å), 2 Ti at 2.78 Å and 6 Mo (1 at 3.20, 4 at 3.21 and 1 at 3.22 Å)", "Mo2": "7 Nb (6 at 2.78 and 1 at 2.80 Å), 1 Ti at 2.78 Å and 6 Mo at 3.21 Å"}, "lowest_mixture_of_other_formulas": [{"formula": "Nb5Mo4", "space_group": "P-3m1", "share_of_atoms": 0.75, "formation_energy_eV_per_atom": -0.125, "structure_is_by_analogy": true}, {"formula": "TiMo2", "space_group": "I4/mmm", "share_of_atoms": 0.25, "formation_energy_eV_per_atom": -0.147, "structure_is_from": "OQMD"}], "energy_above_that_mixture_meV_per_atom": 17}, "structure": {"cell": {"a": 4.536, "b": 6.42, "c": 13.607}, "sites": [["Ti", "2a", 0, 0, 0], ["Nb", "2d", 0.5, 0, 0.5], ["Nb", "4i", 0, 0, 0.3332], ["Nb", "4j", 0.5, 0, 0.1647], ["Mo", "4h", 0, 0.2494, 0.5], ["Mo", "8l", 0, 0.2504, 0.1668]], "relaxed_in": "r²SCAN", "before_relaxation": {"source": "a calculated one from the Alexandria database", "space_group": "Immm", "cell": {"a": 4.568, "b": 6.457, "c": 13.613}, "sites": [["Ti", "2a", 0, 0, 0], ["Nb", "2d", 0.5, 0, 0.5], ["Nb", "4i", 0, 0, 0.3332], ["Nb", "4j", 0.5, 0, 0.1649], ["Mo", "4h", 0, 0.2499, 0.5], ["Mo", "8l", 0, 0.2501, 0.1665]]}}, "notes_on_the_results": {"notes": ["The relaxed crystal is itself among the listed phases, one from Alexandria.", "No lower state came from starting with parallel spins."]}, "run_times": {"relaxation_and_ground_state": ["The learned potential PET-MAD, first guess at the structure, which DFT may not use (12 atoms): 13 s on 4 vCPUs (AMD EPYC).", "r²SCAN single point, 4 runs (12 atoms): from 11 s (160 k-points, light settings) to 20 s (160 k-points, spin-polarised, light settings) on 4 vCPUs (AMD EPYC), summing to 65 s.", "r²SCAN single point (12 atoms, 480 k-points): 12 s on 16 vCPUs (AMD EPYC).", "r²SCAN relaxation, 2 runs (12 atoms): 14 s (192 k-points, 5 steps) and 17 s (480 k-points, 4 steps) on 16 vCPUs (AMD EPYC).", "r²SCAN single point with band energies (12 atoms, 240 k-points, bands at 194 k-points): 16 s on 16 vCPUs (AMD EPYC).", "Together these used 21 vCPU-minutes."]}}